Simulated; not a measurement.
{"formula": "SrLaIn2", "space_group": "Pmmm", "property": "optical response and colour of a metal", "method": {"name": "r²SCAN", "program": "dft", "known_error": "In our tests on 21 metals, its reflectance near 633 nm missed the measured one by 4 percentage points in the median, but by 19 to 28 in copper, TiN and AuAl₂, and in an earlier test by 38 in VN."}, "notes": ["The spectrum is that of independent particles, without local fields or spin–orbit coupling. The free electrons' damping isn't calculated, but taken as 0.1 eV. The transitions between bands are smeared by 0.1 eV, and their lifetimes, which would smooth peaks and dips, are left out.", "A reflectance is a flat surface's at normal incidence, and the colour is that of its mirror reflection in daylight. They and ε are means over polarisations. The film is free-standing and has that mean ε, and the sunlight is AM1.5G. The sphere is far smaller than the wavelength, and a value for a range is a mean over photon energy.", "r²SCAN misplaces the f levels of La, so the transitions from or to them are unreliable.", "The lowest plasmon is taken as the first energy at which ε₁ rises through zero with an ε₂ under 2, or under 5 if that zero is sharp. The strongest peak of energy loss can lie far higher. Over 8 eV ε₁ often grazes zero, so the plasmon can be many eV wide, and another zero could have counted. Its energy hasn't been tested against measurement."], "caution": "The crystal's structure or ground state is in some doubt; see the notes after the results.", "structure": {"cell": {"a": 3.69, "b": 4.668, "c": 7.425}, "sites": [["Sr", "1a", 0, 0, 0], ["La", "1c", 0, 0, 0.5], ["In", "2t", 0.5, 0.5, 0.2723]], "relaxed_in": "r²SCAN", "starting_structure": "a calculated one from the Alexandria database"}, "values": {"unscreened_plasma_energy_of_free_electrons_eV": 3.61, "least_unscreened_plasma_energy_over_polarisations_eV": 2.77, "polarisation_of_plasmon_and_onset": "along a", "lowest_plasmon_eV": 10.95, "interband_onset_eV": null, "reflectance_percent": {"450 nm": 55, "550 nm": 61, "633 nm": 59, "650 nm": 59}, "permittivity_at_633_nm": {"ε1": -5.6, "ε2": 19}, "interband_ε2": {"0.5 eV": 37, "0.75 eV": 46, "1 eV": 38, "1.25 eV": 29, "1.5 eV": 22, "2 eV": 18, "3 eV": 7.7, "5 eV": 5.2}, "plasmonic_quality_−ε1/ε2_at_633_nm": 0.3, "colour_CIELAB": {"L*": 82, "a*": -4, "b*": 5, "C*": 6}, "sunlight_absorbed_by_an_opaque_piece_percent": 40, "daylight_through_a_10_nm_film_percent": 27, "width_of_hyperbolic_range_eV": 0.0, "absorption_of_a_small_sphere_in_water_um2_per_um3": {"400 to 700 nm": 23, "700 to 1350 nm": 5.6}, "mean_interband_ε2_from_800_to_2500_nm": 35}, "ground_state": {"method": "r²SCAN", "program": "dft", "energy_above_hull_meV_per_atom": 43, "magnetic_order": "none"}, "notes_on_the_results": {"notes": ["The free electrons' plasma energy is 3.61 eV (4.6 along a, 3.2 along b and 2.8 along c). The plasmon is given for light polarised along a, where the crystal conducts best. With the transitions between bands, the lowest plasmon lies at 10.95 eV, where that polarisation's ε₁ rises through zero and ε₂, with the free electrons' part, is 0.28.", "Up to 8 eV, the mean ε₂ of the transitions between bands has a local peak of 47 at 0.7 eV. For light polarised along a, the ε₂ of the transitions between bands is already over 1 at 0.3 eV, the lowest energy that is looked at, so no onset is given. A clear window, in which it stays under 1 just above the plasmon, is looked for only where the plasmon lies under 5 eV.", "At 633 nm, depending on the polarisation, it reflects 63% along a, 57% along b and 58% along c, a contrast of 6 points.", "The absorption of a small sphere of it in water has no strong, clear peak between 0.5 and 5 eV, but rises to 97 μm² per μm³ by 5 eV. The sphere's plasmon needs ε₁ near −3.5 and a small ε₂.", "From 4.29 eV to 5.05 eV, ε₁ is negative for one polarisation and positive for another, and that is the widest of several such stretches. But to count as hyperbolic it has to be larger in size than ε₂ in both, and no such range is 0.05 eV wide. Within that stretch it comes nearest at 4.44 eV, where ε is −2.5 + 5.6i along a, 0.58 + 5.2i along b and −3.3 + 7.3i along c.", "The remaining notes are on the crystal's structure and ground state.", "Started from a learned potential's guess instead, DFT relaxes the crystal into another form, with space group P4/mmm and 32.15 Å³ per atom, which is 15 meV per atom lower.", "Another structure of this formula, one built by analogy with a form of SrLaGa₂, in space group P2_1/m, lies 36 meV per atom below the crystal."]}, "run_times": {"this_property": ["r²SCAN single point with independent-particle optics (4 atoms, 480 k-points, 240-point k-mesh for the optics, 77 bands, k·p interpolation between the k-points): 37 s on 4 vCPUs (Intel Xeon)."]}}